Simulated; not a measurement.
{"material": "amorphous SiO₂/largely crystalline HfO₂ with an oxide layer of Cs", "family": "dipole layers between amorphous silica and largely crystalline hafnia", "design": {"dopant": "Cs", "codopant": null, "share": 50}, "added_cations_1e14_per_cm2": {"Cs": 7.26}, "method": "Learned potentials made this structure. NEP89 quenched the two films, and PET-MAD relaxed them, and then, with every mass set to 25 u, melted the middle of the stack at 5000 K, held it at 3200 K for 4.5 ps, cooled it to 1400 K in 9 ps and then to 100 K, and relaxed it. r²SCAN at 500 eV (PAW, Γ point, dipole correction) then relaxed it for up to 12 steps, towards 0.12 eV/Å. Atoms tagged 0 stayed where the potentials put them, and those tagged 2 moved as one body. The undoped stacks' and crystalline oxides' values were calculated beforehand in the DFT code, with the same PAW files. A threshold shift is the vacuum step of a blank, which is the same stack with a layer of HfO₂, less this stack's.", "check_against_measurements": "This method missed its check: for six elements, differences between mean shifts were 0.32 V off, where 0.25 was allowed and predicting no change gives 0.44. That supports a large change's direction, and not its size. The other quantities are unchecked. No measured shift was compared for Cs.", "limits": "There is no silicon channel, gate metal or fixed charge, and the layer was put at the interface by hand. The potentials have no explicit long-range electrostatics. PET-MAD's energies favour large dipoles more than r²SCAN's do, so it probably exaggerates differences between layers. The slab's free faces can set its gap. The melt's height is fixed by an assumed volume for each oxide, which the added thickness mostly repeats.", "note": "This is one small glass. Its step scatters from glass to glass by 0.6 to 1.2 V, depending on the layer, so only the mean of many is a prediction. A state's shares are as the DFT code divides it among the atoms, and another division would give other shares.", "zero_of_the_shifts": "The blank only adds HfO₂ to HfO₂, which should shift nothing, yet its vacuum step lies 0.26 ± 0.05 V from that of the stack with no layer, for an unknown cause. So the zero of these shifts is unsure by about that much, and those from the blank were mostly more negative than the measured ones.", "threshold_shift_of_all_cells_V": {"mean": -2.41, "standard_error": 0.131, "cells": 118, "mean_from_the_stack_with_no_layer": -2.133}, "r2SCAN": {"vacuum_step_hafnia_less_silica_eV": 1.226, "slab_gap_eV": 2.739, "highest_filled_state_shares": {"O": 0.93, "Si": 0.0, "Hf": 0.03, "Cs": 0.03}, "lowest_empty_state_shares": {"O": 0.65, "Si": 0.18, "Hf": 0.0, "Cs": 0.16}, "threshold_shift_V": -2.887, "largest_force_left_eV_per_angstrom": 0.389, "dopants": {"Cs": {"effective_coordination_number": 5.02, "oxygen_bond_angstrom": 3.089, "share_of_its_oxygens_on_Si": 0.32, "share_of_its_oxygens_on_Hf": 0.68}}, "Si_O_Si_bridges": 47, "oxygens_on_one_Si": 2, "O_O_bonds": 0}, "structure_from_the_learned_potentials": {"cell_angstrom": [10.5, 10.5, 31.0], "elements": "O O O O O O Si O O O O Si O Si O O O O O O Si Si O O O Si O O Si Si O O Si O O O Si Si O O O Si O Si O Si O O O O O Si Si Si O O Si Si O Si O Si O Si O O O Si O O O Si O Hf Hf O O Hf O Hf Hf O O Hf O O Hf O O O O O Hf Hf Hf O O O O O O Hf O Hf O O O Hf O Hf O Hf Hf Hf O O Hf O O O O O O Hf O O O O O O O O Hf O O O Hf Hf O O Hf Hf O O Cs O Cs Cs O Cs Cs O Cs Cs O Cs", "tags": "011100101001001010101011100101000010110010110100011001110010010011011101122211221122222221111111222122221222111221111121211112221121122121222111111111111111", "positions_angstrom": [[5.513, 0.102, 5.78], [9.538, 0.704, 10.049], [1.463, 5.585, 9.955], [6.385, 7.029, 10.438], [1.048, 9.253, 6.543], [4.401, 6.578, 8.668], [4.313, 3.59, 9.915], [0.268, 1.223, 5.739], [5.172, 0.441, 12.474], [9.171, 1.807, 7.725], [7.974, 6.078, 5.61], [3.938, 0.99, 11.525], [6.774, 4.021, 6.589], [9.333, 6.546, 8.352], [7.992, 0.403, 12.244], [2.059, 8.61, 8.857], [9.364, 8.826, 11.333], [5.366, 3.629, 8.67], [9.288, 6.539, 9.96], [2.837, 3.448, 9.23], [5.161, 7.631, 9.571], [8.251, 4.642, 6.389], [4.54, 4.803, 10.955], [8.119, 6.703, 12.303], [4.269, 4.128, 13.662], [6.03, 10.327, 8.794], [4.247, 4.987, 6.626], [6.478, 0.064, 10.3], [10.263, 1.562, 8.877], [2.756, 9.094, 10.238], [8.074, 7.434, 7.797], [4.642, 2.486, 6.371], [9.298, 1.867, 6.105], [9.106, 3.44, 5.667], [0.059, 0.468, 12.432], [2.879, 0.58, 6.279], [6.523, 10.281, 11.894], [9.415, 7.206, 11.427], [4.71, 0.629, 8.253], [7.489, 8.835, 5.684], [2.612, 1.045, 12.437], [4.408, 0.924, 6.663], [0.23, 6.562, 12.128], [1.544, 10.283, 12.675], [7.22, 0.104, 7.74], [4.263, 5.223, 12.572], [5.75, 8.758, 8.557], [9.016, 5.047, 7.778], [2.831, 7.26, 6.723], [3.488, 0.041, 10.289], [1.688, 9.173, 11.442], [1.318, 0.357, 6.659], [1.547, 7.996, 7.449], [1.467, 3.925, 9.99], [2.824, 6.09, 12.418], [1.354, 3.983, 11.658], [7.268, 7.373, 6.364], [4.265, 6.544, 7.046], [6.509, 8.763, 12.434], [5.257, 3.793, 7.058], [1.049, 0.831, 8.196], [6.574, 7.19, 12.042], [5.643, 7.14, 6.404], [7.098, 10.354, 6.128], [4.573, 2.297, 10.846], [4.025, 8.137, 10.609], [0.276, 7.023, 7.732], [9.385, 10.453, 11.48], [0.735, 7.37, 16.833], [0.233, 3.016, 9.472], [8.124, 0.929, 5.467], [1.495, 5.661, 11.634], [0.597, 5.025, 19.812], [0.474, 1.881, 25.103], [0.475, 7.136, 25.101], [5.727, 3.034, 25.524], [2.435, 1.99, 21.405], [0.879, 8.706, 18.167], [9.228, 8.286, 25.526], [9.225, 9.721, 23.997], [3.572, 8.814, 20.646], [8.988, 4.376, 21.895], [2.219, 8.284, 25.527], [7.474, 7.137, 25.106], [7.474, 0.632, 23.516], [3.974, 0.632, 23.514], [2.225, 4.47, 24.004], [5.725, 8.285, 25.533], [9.225, 5.843, 25.474], [5.789, 4.995, 21.897], [9.305, 7.028, 21.779], [2.448, 7.2, 21.362], [3.976, 5.686, 21.293], [9.106, 8.568, 20.407], [7.6, 5.832, 21.294], [9.476, 10.021, 21.743], [7.478, 3.358, 23.71], [3.974, 5.883, 23.519], [0.478, 5.875, 23.521], [1.862, 2.447, 18.387], [0.476, 3.349, 23.712], [3.974, 7.134, 25.105], [5.722, 0.594, 25.471], [2.223, 9.719, 23.996], [3.571, 4.415, 19.798], [0.474, 8.599, 23.703], [2.227, 5.842, 25.476], [5.726, 4.474, 24.0], [1.143, 10.433, 17.103], [2.747, 0.635, 18.171], [8.075, 1.518, 19.228], [5.724, 9.722, 24.002], [9.228, 4.472, 24.003], [7.971, 2.768, 20.764], [7.539, 4.402, 19.808], [4.77, 7.246, 20.366], [1.815, 3.486, 20.126], [2.886, 8.807, 18.669], [2.222, 3.031, 25.532], [2.269, 9.852, 21.912], [3.975, 3.357, 23.715], [5.465, 6.371, 12.843], [3.984, 0.362, 19.792], [4.452, 1.193, 21.541], [5.19, 9.811, 21.749], [9.223, 0.591, 25.47], [3.975, 8.605, 23.716], [0.474, 0.625, 23.518], [9.555, 2.0, 16.846], [7.556, 7.42, 19.998], [7.473, 5.884, 23.522], [10.283, 2.248, 20.421], [9.922, 1.122, 18.482], [9.225, 3.033, 25.529], [5.723, 5.843, 25.474], [6.108, 2.184, 21.264], [7.475, 1.888, 25.099], [0.662, 6.24, 21.379], [7.474, 8.606, 23.715], [2.223, 0.589, 25.468], [3.974, 1.884, 25.1], [0.758, 0.709, 21.438], [0.307, 7.708, 19.874], [0.998, 0.024, 19.62], [1.631, 2.342, 15.144], [2.12, 4.701, 21.926], [6.278, 9.59, 18.453], [7.777, 3.65, 10.723], [4.085, 0.793, 16.83], [3.874, 8.834, 15.268], [9.556, 9.407, 15.214], [1.631, 9.696, 14.098], [6.396, 2.601, 16.939], [9.338, 5.194, 17.57], [9.347, 9.536, 18.513], [3.012, 5.691, 17.343]]}, "structure_after_r2SCAN": {"cell_angstrom": [10.5, 10.5, 31.0], "elements": "O O O O O O Si O O O O Si O Si O O O O O O Si Si O O O Si O O Si Si O O Si O O O Si Si O O O Si O Si O Si O O O O O Si Si Si O O Si Si O Si O Si O Si O O O Si O O O Si O Hf Hf O O Hf O Hf Hf O O Hf O O Hf O O O O O Hf Hf Hf O O O O O O Hf O Hf O O O Hf O Hf O Hf Hf Hf O O Hf O O O O O O Hf O O O O O O O O Hf O O O Hf Hf O O Hf Hf O O Cs O Cs Cs O Cs Cs O Cs Cs O Cs", "tags": "011100101001001010101011100101000010110010110100011001110010010011011101122211221122222221111111222122221222111221111121211112221121122121222111111111111111", "positions_angstrom": [[5.513, 0.102, 5.78], [9.669, 0.679, 10.11], [1.494, 5.576, 9.987], [6.408, 7.044, 10.407], [1.048, 9.253, 6.543], [4.401, 6.578, 8.668], [4.321, 3.59, 9.904], [0.268, 1.223, 5.739], [5.256, 0.504, 12.465], [9.171, 1.807, 7.725], [7.974, 6.078, 5.61], [3.953, 0.99, 11.559], [6.774, 4.021, 6.589], [9.333, 6.546, 8.352], [8.045, 0.385, 12.234], [2.059, 8.61, 8.857], [9.411, 8.798, 11.349], [5.366, 3.629, 8.67], [9.332, 6.573, 9.949], [2.837, 3.448, 9.23], [5.164, 7.629, 9.572], [8.251, 4.642, 6.389], [4.524, 4.852, 10.883], [8.135, 6.69, 12.296], [4.564, 4.03, 13.477], [6.03, 10.327, 8.794], [4.247, 4.987, 6.626], [6.506, 0.056, 10.286], [10.263, 1.562, 8.877], [2.76, 9.091, 10.264], [8.074, 7.434, 7.797], [4.642, 2.486, 6.371], [9.298, 1.867, 6.105], [9.106, 3.44, 5.667], [0.115, 0.331, 12.588], [2.879, 0.58, 6.279], [6.57, 10.279, 11.878], [9.446, 7.18, 11.435], [4.71, 0.629, 8.253], [7.489, 8.835, 5.684], [2.65, 0.998, 12.494], [4.408, 0.924, 6.663], [0.242, 6.505, 12.154], [1.64, 10.208, 12.804], [7.22, 0.104, 7.74], [4.318, 5.2, 12.503], [5.75, 8.758, 8.557], [9.016, 5.047, 7.778], [2.831, 7.26, 6.723], [3.511, 0.032, 10.313], [1.732, 9.147, 11.496], [1.318, 0.357, 6.659], [1.547, 7.996, 7.449], [1.464, 3.911, 9.986], [2.84, 5.994, 12.475], [1.36, 3.936, 11.65], [7.268, 7.373, 6.364], [4.265, 6.544, 7.046], [6.526, 8.762, 12.395], [5.257, 3.793, 7.058], [1.049, 0.831, 8.196], [6.602, 7.198, 12.005], [5.643, 7.14, 6.404], [7.098, 10.354, 6.128], [4.541, 2.314, 10.863], [4.03, 8.124, 10.61], [0.276, 7.023, 7.732], [9.479, 10.417, 11.544], [2.009, 6.046, 17.522], [0.242, 3.024, 9.428], [8.124, 0.929, 5.467], [1.509, 5.6, 11.663], [1.942, 3.589, 20.653], [1.823, 0.443, 25.961], [1.824, 5.698, 25.959], [7.076, 1.596, 26.382], [3.754, 0.566, 22.256], [2.034, 7.297, 18.948], [10.577, 6.848, 26.384], [10.574, 8.283, 24.855], [4.857, 7.383, 21.449], [10.357, 2.944, 22.766], [3.568, 6.846, 26.385], [8.823, 5.699, 25.964], [8.823, -0.806, 24.374], [5.322, -0.806, 24.372], [3.573, 3.032, 24.862], [7.074, 6.847, 26.391], [10.574, 4.405, 26.332], [7.109, 3.62, 22.737], [10.637, 5.604, 22.649], [3.752, 5.798, 22.234], [5.291, 4.286, 22.159], [10.396, 7.106, 21.296], [8.938, 4.38, 22.183], [10.815, 8.583, 22.595], [8.827, 1.92, 24.568], [5.323, 4.445, 24.377], [1.826, 4.437, 24.379], [3.294, 1.017, 19.252], [1.825, 1.911, 24.57], [5.323, 5.696, 25.963], [7.07, -0.844, 26.329], [3.572, 8.281, 24.854], [4.922, 3.007, 20.644], [1.823, 7.161, 24.561], [3.576, 4.404, 26.334], [7.075, 3.036, 24.858], [2.341, 9.017, 17.873], [4.011, -0.868, 18.961], [9.308, 0.024, 20.284], [7.073, 8.284, 24.86], [10.577, 3.034, 24.861], [9.279, 1.295, 21.806], [8.855, 2.881, 20.752], [5.978, 5.784, 21.042], [3.167, 2.06, 20.974], [4.058, 7.418, 19.494], [3.571, 1.593, 26.39], [3.622, 8.454, 22.737], [5.324, 1.919, 24.573], [5.491, 6.37, 12.794], [5.311, -1.04, 20.56], [5.718, -0.293, 22.392], [6.463, 8.327, 22.537], [10.572, -0.847, 26.328], [5.324, 7.167, 24.574], [1.823, -0.813, 24.376], [10.847, 0.664, 17.877], [8.851, 5.943, 20.869], [8.822, 4.446, 24.38], [11.589, 0.82, 21.316], [11.123, -0.301, 19.492], [10.574, 1.595, 26.387], [7.072, 4.405, 26.332], [7.344, 0.773, 22.174], [8.824, 0.45, 25.957], [1.988, 4.806, 22.233], [8.822, 7.168, 24.573], [3.572, -0.849, 26.326], [5.322, 0.446, 25.958], [2.091, -0.732, 22.309], [1.576, 6.253, 20.674], [2.237, -1.389, 20.439], [2.69, 1.253, 16.285], [3.463, 3.279, 22.761], [7.544, 8.066, 19.187], [7.303, 3.466, 12.781], [5.246, -0.727, 17.534], [3.786, 7.808, 15.589], [10.425, 8.763, 16.154], [1.899, 9.561, 14.189], [6.943, 1.453, 19.012], [10.62, 3.743, 18.524], [10.566, 8.104, 19.366], [4.601, 4.722, 18.389]]}, "run_times": ["melt and quench of 2 cells with the learned potential PET-MAD, 64 runs (156 atoms): 2,062 to 5,764 s each on 4 vCPUs (AMD EPYC, Intel Xeon).", "r²SCAN relaxation, 125 runs (156 atoms): 145 to 1,074 s each on 16 vCPUs (AMD EPYC, Intel Xeon).", "HSE06 single point, 4 runs (156 atoms): 440 to 993 s each on 16 vCPUs (AMD EPYC, Intel Xeon)."]}